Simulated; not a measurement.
{"formula": "Ta2NbMo", "space_group": "P4/mmm", "property": "electric field gradients and quadrupole couplings", "method": {"name": "r²SCAN", "program": "dft", "known_error": "In our tests on 74 crystals, 83 quadrupole couplings of various elements lay typically 10% from the measured ones, and within 25% four times in five, though small ones can be far off."}, "notes": ["The gradients are for atoms at rest. Vzz is the tensor's principal value of largest size. A coupling is the size of eQVzz/h, for the isotope's tabulated quadrupole moment Q (Stone, IAEA, INDC(NDS)-0833, 2021).", "Spin–orbit coupling is left out, which can move the gradients at and beside Ta. In our tests it moved some heavy elements' by next to nothing, and Bi's in Bi₂Se₃ by over half."], "caution": "Some of these results are doubtful; see the notes after them.", "values": {"sites": {"Ta": {"Vzz_1e21_V_per_m2": 1.6, "asymmetry": 0.0, "isotope": "181Ta", "quadrupole_coupling_size_MHz": 122, "highest_NQR_line_MHz": 26.2}, "Nb": {"Vzz_1e21_V_per_m2": 0.0}, "Mo": {"Vzz_1e21_V_per_m2": -0.94, "asymmetry": 0.0, "isotope": "95Mo", "quadrupole_coupling_size_MHz": 0.498, "highest_NQR_line_MHz": 0.149}}}, "structure": {"cell": {"a": 3.244, "c": 6.584}, "sites": [["Ta", "2g", 0, 0, 0.2602], ["Nb", "1c", 0.5, 0.5, 0], ["Mo", "1d", 0.5, 0.5, 0.5]], "relaxed_in": "r²SCAN", "starting_structure": "a calculated one from the Alexandria database"}, "ground_state": {"method": "r²SCAN", "program": "dft", "energy_above_hull_meV_per_atom": 25, "magnetic_order": "none"}, "notes_on_the_results": {"notes": ["At Nb, Vzz is under 0.005 in size, and is counted as zero.", "At Ta and Mo, a coarser mesh of k-points may change the gradient by up to a quarter, or by 0.04 × 10²¹ V/m² where it is small."]}, "run_times": {"this_property": ["r²SCAN single point with electric field gradients (4 atoms, 13,824 k-points): 17 s on 16 vCPUs (AMD EPYC).", "r²SCAN single point with electric field gradients (4 atoms, 5,776 k-points): 23 s on 4 vCPUs (AMD EPYC).", "Together these used 6.1 vCPU-minutes."]}}